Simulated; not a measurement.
{"formula": "CsNp2O7", "space_group": "Pm", "property": "magnetic ordering temperature, exchange couplings and magnons", "method": {"name": "r²SCAN+U (U = 1 eV on Np) fit to collinear orders' energies, with a classical Monte Carlo", "program": "The DFT code and UppASD 6.0.2", "known_error": "Our tests had too few crystals with such spins to give its error."}, "notes": ["The couplings are from the energies of collinear orders, with the relaxed crystal held. 16 runs were made, in cells of up to 40 atoms. The k-meshes have 15 to 30 points.", "The Curie–Weiss temperature is much rougher than an ordering temperature, and can have the wrong sign where couplings compete.", "With the same couplings, quantum spins S would have mean-field and Curie–Weiss temperatures (S + 1)/S times as large as these classical ones.", "With a U the couplings and magnons may still be too strong. Classical spins order too low, which can hide that in the temperature.", "An element's sites are numbered as they come in the structure.", "The remaining notes are on the crystal's structure and ground state.", "The ground state's moments on neptunium are the spins alone, without the orbital moments that spin–orbit coupling brings. The real moments on neptunium, and their order, may be quite different, or they may vanish.", "With spin–orbit coupling a gap in r²SCAN+U is usually too narrow, so it needn't be nearer the real one than the gap without.", "r²SCAN+U can choose the wrong magnetic order, or give one to a crystal that really has none.", "With a U, an order of the f orbitals can distort a crystal far more than it really does."], "caution": "Some of these results are doubtful; see the notes after them.", "values": {"neel_temperature_K": null}, "structure": {"cell": {"a": 6.248, "b": 4.2, "c": 7.192, "beta": 112.39}, "sites": [["Cs", "1a", 0, 0, 0], ["Np", "1b", 0.3217, 0.5, 0.6867], ["Np", "1b", 0.6052, 0.5, 0.2996], ["O", "1a", 0.3193, 0, 0.6894], ["O", "1a", 0.6033, 0, 0.3036], ["O", "1b", 0.0074, 0.5, 0.6118], ["O", "1b", 0.3413, 0.5, 0.3747], ["O", "1b", 0.3628, 0.5, 0.9859], ["O", "1b", 0.6297, 0.5, 0.7551], ["O", "1b", 0.8336, 0.5, 0.2059]], "relaxed_in": "r²SCAN+U (U = 1 eV on Np)", "starting_structure": "a calculated one from the Alexandria database"}, "ground_state": {"method": "r²SCAN+U", "program": "dft", "energy_above_hull_meV_per_atom": 55, "magnetic_order": "antiferromagnetic"}, "notes_on_the_results": {"notes": ["Because of the f moments of Np, none of the figures below is given as a value.", "They are fitted to E = −Σ J e·e over pairs of unit vectors, so a positive J favours parallel spins. There are 7 couplings, out to 8.4 Å, which take in those of longer bonds. Of the couplings, 1 is too small to tell from none, and taken as none. The fit misses the energies by 0.00 meV per spin, where those energies span 12 meV per spin. The spins are Np2 1.0 μB, by the orders' net moments. Spin–orbit coupling is left out, and the functional describes the f moments of Np badly, so what follows may be far from the truth.", "The chief couplings in meV, each with the first atom's number of such neighbours and how their spins lie: Np2–Np2 −5.99 (2 at 4.20 Å, opposed), −0.04 (2 at 6.25 Å, opposed), +0.01 (2 at 7.19 Å, parallel), 0.00 (6 at 7.52 Å, 33% opposed), +0.16 (2 at 8.40 Å, parallel).", "All of one atom's couplings add up to: Np2 +12.4 meV. In such a sum each counts as positive where it favours this order. In the model, parallel spins lie 12 meV per spin above this order, with the structure held.", "In the model this order is stable against every small turn, so no spiral, canting or other order lies lower.", "In a classical Monte Carlo (UppASD) it orders at 6.8 K, against 48 K in mean field. Its couplings of over a twentieth of the strongest join the spins only into chains. The Monte Carlo's figure then rests on what little holds the order together, and on the shape of the sample that was simulated, so it isn't given as a value. Whether and where the real crystal orders would also depend on quantum fluctuations and on the anisotropy, which is left out. The Curie–Weiss temperature is −45 K for these classical spins.", "Magnons, by UppASD's linear spin-wave theory without anisotropy: their band is 26 meV wide, and long waves travel at 16 km/s in the fastest direction and 1.2 in the slowest.", "The remaining notes are on the crystal's structure and ground state.", "The crystal's relaxation began in space group P2/m with 10 atoms in the primitive cell, and didn't keep that symmetry."]}, "run_times": {"this_property": ["r²SCAN+U single point, 2 runs (20 atoms, 30 k-points, spin-polarised): 2.9 to 3.2 min each on 4 vCPUs (Intel Xeon).", "r²SCAN+U single point, 14 runs (40 atoms, spin-polarised): from 46 s (15 k-points) to 3.9 min (18 k-points) on 16 vCPUs, summing to 36 min.", "UppASD, classical Heisenberg Monte Carlo temperature scan with the model's ground state and spin waves (2 spins and 14 couplings per cell, supercells of some thousands of spins): 18 s on 16 vCPUs (AMD EPYC).", "Together these used 10 vCPU-hours."]}}